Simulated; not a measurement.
{"formula": "Ti2Pt3Zn", "space_group": "C2/m", "property": "altermagnetism and spin splitting", "method": {"name": "r²SCAN", "program": "dft", "known_error": "Its classing of a given order agreed with a second analysis for all 137 antiferromagnets in our tests, so it is as sure as the calculated order and structure."}, "notes": ["The values leave out spin–orbit coupling.", "The remaining notes are on the crystal's structure and ground state.", "r²SCAN can give a metal moments that are too large, or that the real one lacks, and can choose the wrong order."], "structure": {"cell": {"a": 8.557, "b": 3.954, "c": 10.999, "beta": 105.76}, "sites": [["Ti", "2a", 0, 0, 0], ["Ti", "2c", 0, 0, 0.5], ["Ti", "4i", 0.3349, 0, 0.331], ["Pt", "4i", 0.0039, 0, 0.2478], ["Pt", "4i", 0.3333, 0, 0.5831], ["Pt", "4i", 0.335, 0, 0.0813], ["Zn", "4i", 0.3311, 0, 0.8322]], "relaxed_in": "r²SCAN", "starting_structure": "a calculated one from the Alexandria database"}, "values": {"is_altermagnet": false, "largest_spin_moment_within_a_sphere_μB": 0.75}, "ground_state": {"method": "r²SCAN", "program": "dft", "energy_above_hull_meV_per_atom": 26, "magnetic_order": "antiferromagnetic"}, "notes_on_the_results": {"notes": ["In the calculated order, spins are parallel out to 3.95 Å, and opposed in all of the Ti2–Ti2 pairs at 4.71 Å. That leaves out the Ti atoms with smaller moments. An element's sites are numbered as they come in the structure. The real crystal's pattern can be another.", "It isn't an altermagnet, since a translation takes one spin's atoms to the other's, which makes the two spins' bands the same at every k-point. None of the orders that were searched is one."]}}